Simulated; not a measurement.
{"formula": "CaYRh2In4", "space_group": "Amm2", "property": "Bader charges", "method": {"name": "r²SCAN, with Bader's analysis of the density", "program": "our DFT code", "known_error": "In our tests on over 100 crystals, our DFT code's and VASP's mean charges of an element differed by 0.01 e in the median, and by about 0.3 e at most, in perchlorates, where our DFT code's match a calculation with all the electrons."}, "notes": ["Sites are numbered by element in the order of the structure's list, and are given only where an element's atoms differ by 0.05 e or more.", "A Bader charge is not an oxidation state: in a salt it's usually smaller, and in an alloy it also counts how the atoms share the space.", "Our own script averages the atoms' charges, and gives any maximum of the density on a bond between two like atoms of a non-metal or metalloid to those atoms.", "Electrons between the atoms, as in an electride, count as an atom's unless the density has a maximum there."], "structure": {"cell": {"a": 7.898, "b": 4.35, "c": 10.176}, "sites": [["Ca", "2a", 0, 0, 0], ["Y", "2b", 0.5, 0, 0.1321], ["Rh", "2a", 0, 0, 0.2812], ["Rh", "2b", 0.5, 0, 0.8489], ["In", "4c", 0.1978, 0, 0.7125], ["In", "4c", 0.3006, 0, 0.4194]], "relaxed_in": "r²SCAN", "starting_structure": "a calculated one from the Open Quantum Materials Database"}, "values": {"mean_charges_e": {"Ca": 1.36, "Y": 1.67, "Rh": -1.33, "In": -0.09}, "charges_of_unlike_sites_e": {"Rh1": -1.25, "Rh2": -1.4}, "mean_basin_volumes_Å3": {"Ca": 14.0, "Y": 17.0, "Rh": 24.0, "In": 23.9}}, "ground_state": {"method": "r²SCAN", "program": "our DFT code", "energy_above_hull_meV_per_atom": 4, "magnetic_order": "none"}, "run_times": {"this_property": ["Our DFT code, r²SCAN single point with Bader charges (8 atoms, 540 k-points): 51 s on 4 vCPUs (AMD EPYC)."]}}